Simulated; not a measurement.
{"formula": "ZnS", "space_group": "F-43m", "property": "sound speeds, the Debye temperature, and rough estimates of the thermal conductivity", "method": {"name": "Christoffel's equation for sound, starting from the crystal as relaxed in BEEF-vdW", "program": "VASP 6.6.1", "run_in": "BEEF-vdW", "by_quantity": ["Debye temperature, longitudinal speed of sound, transverse speed of sound: BEEF-vdW, from the elastic constants"], "in_general": "The elastic constants, from strained cells in the ground state's own method, give the speeds and the Debye temperature. Cahill's model gives the conductivity of a glass, and Slack's formula a rough one for the crystal, with no scattering calculated and the anharmonicity guessed from Poisson's ratio. In our test on 51 measured crystals, with r²SCAN's elastic constants, Slack's was typically off by a factor of 2.6, either way. The ground state's own program gives the stresses. Our own scripts fit the elastic constants to them, and apply the published formulas."}, "values": {"longitudinal_sound_speed_of_a_polycrystal_in_km/s": 5.28, "shear_sound_speed_of_a_polycrystal_in_km/s": 2.88, "Debye_mean_of_the_sound_speeds_in_km/s": 3.18, "highest_sound_speed_in_any_direction_in_km/s": 5.68, "lowest_sound_speed_in_any_direction_in_km/s": 2.25, "acoustic_impedance_of_a_polycrystal_in_MRayl": 20.9, "Debye_temperature_from_the_elastic_constants_in_K": 346, "least_lattice_thermal_conductivity_at_300_K_by_Cahill's_model_in_W/(m_K)": 0.75, "lattice_thermal_conductivity_at_300_K_by_Slack's_formula_in_W/(m_K)": 12.5}, "structure": {"cell": {"a": 5.472}, "sites": [["Zn", "4a", 0, 0, 0], ["S", "4c", 0.25, 0.25, 0.25]], "relaxed_in": "BEEF-vdW", "starting_structure": "a measured one from the Crystallography Open Database"}, "notes_on_the_results": {"notes": ["Sound, from the elastic constants by VASP's BEEF-vdW: in a polycrystal 5.28 km/s lengthwise and 2.88 in shear, from a bulk modulus of 66.3 GPa, a shear modulus of 32.8 GPa and a density of 3.95 g/cm³. Its acoustic impedance is 20.9 MRayl.", "The three waves' speeds in km/s are 4.85, 3.40 and 3.40 along a. Over all directions they range from 2.25 to 5.68.", "Debye temperature: 346 K, from a mean speed of 3.18 km/s, which is over the single crystal's directions and weights the slowest waves most.", "Cahill's model gives 0.75 W/(m K) at 300 K for the conductivity that its lattice would have as a glass, which is roughly the least that it could have.", "Slack's formula gives 13 W/(m K) at 300 K, for 2 atoms in the primitive cell and a Grüneisen parameter of 1.70, which is only guessed from Poisson's ratio, 0.29. No scattering of phonons was calculated."]}, "run_times": {"this_calculation": ["The learned potential PET-OMat, finite-difference Hessian to precondition DFT's relaxation, 2 runs (2 atoms): 8 to 11 s each on 4 vCPUs.", "VASP, BEEF-vdW relaxation in a fixed cell for the elastic constants, 2 runs (2 atoms, 432 k-points, 2 steps): 24 to 33 s each on 16 vCPUs (AMD EPYC).", "Together these used 16 vCPU-minutes."]}}